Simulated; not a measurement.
{"material": "Cl in Ru", "family": "solutes and basal stacking faults in ruthenium and titanium", "design": {"metal": "Ru", "solute": "Cl"}, "subject": "A solute's effect on the basal stacking fault I₂ of an hcp metal", "method": "The DFT code: r²SCAN with PAW at 420 eV and Gaussian smearing of 0.2 eV, extrapolated to none. Periodic stacks of six basal layers of four atoms, with and without the intrinsic fault I₂, have their atoms relaxed in a fixed cell, on a mesh of 17×17×6 k-points in Ru and 15×15×6 in Ti. A solute's volume comes from the stress in a crystal of 96 atoms, which the learned potential PET-OMat (for Ru) or PET-MAD (for Ti) relaxes first. V, Cr, Mn, Fe and Co are given a starting spin. If that potential finds that a rattle lowers any stack with the solute, all four start from its rattled minima, on a coarser mesh.", "check_against_measurements": {"summary": "No measured slope was found for any hcp metal, so the checks are on others. Five solutes' slopes in Cu and Ag were off by 60% of their size, and the ratio between two pure fcc metals' faults by about 30%. A sixth slope, of Mg in Al (Kritzinger 1967), whose measured change is within its own error, was missed by 36 mJ/m² for each at.%. The one hcp metal with a measured fault, Co, came out with the wrong sign (−75 mJ/m², against 27, Korner 1983), and so isn't offered.", "properties": {"slope of the stacking-fault energy": {"bar": "unchecked", "least_change_taken_as_resolved": "20 mJ/m² per at.%"}}}, "limits": "All is at 0 K. The solute takes the place of a metal atom and lies at random, so it doesn't gather at the fault, and whether it would dissolve or precipitate isn't tested. Each solute has six images of itself two bond lengths away in its layer, with their spins parallel, and the slope is that between 0 and 4.2 at.%. A solute with spin starts from one state in each cell, and no lower one is sought.", "values": [{"property": "volume that one dissolved atom adds", "value": 3.781, "unit": "Å³"}, {"property": "stacking-fault energy of the pure metal", "value": 702.062, "unit": "mJ/m²"}, {"property": "slope of the stacking-fault energy", "value": -52.967, "unit": "mJ/m² per at.%"}], "report": "Ru is hcp here, with a = 2.704 Å, c = 4.262 Å and a bulk modulus of 339 GPa.\nIn the grain, Cl (in place of one Ru, 4 neighbours at 2.39–2.43 Å and the next at 2.80) changes the volume by +3.78 Å³, or +28% of one Ru atom's. The learned potential PET-OMat relaxed that cell, and r²SCAN relaxed it further.\nAt 0 K, the intrinsic stacking fault of pure Ru costs 702.1 mJ/m². With Cl as a quarter of the first, second or third layer from the fault, it costs 264.7, 491.2 or 688.2. Their mean, 481.4, stands for a random solution of 4.2 at.%, at that solution's own volume, so each at.% changes the fault's energy by -52.97 mJ/m².\nIn the learned potential PET-OMat a rattle lowers at least one of the stacks with Cl, so DFT relaxed all four from that potential's rattled minima. Cl ends 0.67 Å from the centre of its neighbours with no fault, and 0.72, 0.23 and 0.67 Å with one.", "cells": [{"cell": "clean grain", "k_mesh": [5, 5, 5], "energy_eV": -565507.420461315, "stress_GPa": [[-0.1759, 0.0, -0.0], [0.0, -0.1759, -0.0], [-0.0, -0.0, -0.1115]], "total_site_moment_bohr_magnetons": 0.0, "start_made_by": "the ideal lattice", "start_angstrom": {"symbols": ["Ru", "Ru", "Ru", "Ru", "Ru", "Ru", "Ru", "Ru", "Ru", "Ru", "Ru", "Ru", "Ru", "Ru", "Ru", "Ru", "Ru", "Ru", "Ru", "Ru", "Ru", "Ru", "Ru", "Ru", "Ru", "Ru", "Ru", "Ru", "Ru", "Ru", "Ru", "Ru", "Ru", "Ru", "Ru", "Ru", "Ru", "Ru", "Ru", "Ru", "Ru", "Ru", "Ru", "Ru", "Ru", "Ru", "Ru", "Ru", "Ru", "Ru", "Ru", "Ru", "Ru", "Ru", "Ru", "Ru", "Ru", "Ru", "Ru", "Ru", "Ru", "Ru", "Ru", "Ru", "Ru", "Ru", "Ru", "Ru", "Ru", "Ru", "Ru", "Ru", "Ru", "Ru", "Ru", "Ru", "Ru", "Ru", "Ru", "Ru", "Ru", "Ru", "Ru", "Ru", "Ru", "Ru", "Ru", "Ru", "Ru", "Ru", "Ru", "Ru", "Ru", "Ru", "Ru", "Ru"], "cell": [[10.8148, 0.0, 0.0], [-5.4074, 9.365892, 0.0], [0.0, 0.0, 12.7848]], "positions": [[0.0, 0.0, 0.0], [0.0, 1.560982, 2.1308], [0.0, 0.0, 4.2616], [0.0, 1.560982, 6.3924], [0.0, 0.0, 8.5232], [0.0, 1.560982, 10.654], [-1.35185, 2.341473, 0.0], [-1.35185, 3.902455, 2.1308], [-1.35185, 2.341473, 4.2616], [-1.35185, 3.902455, 6.3924], [-1.35185, 2.341473, 8.5232], [-1.35185, 3.902455, 10.654], [-2.7037, 4.682946, 0.0], [-2.7037, 6.243928, 2.1308], [-2.7037, 4.682946, 4.2616], [-2.7037, 6.243928, 6.3924], [-2.7037, 4.682946, 8.5232], [-2.7037, 6.243928, 10.654], [-4.05555, 7.024419, 0.0], [-4.05555, 8.585401, 2.1308], [-4.05555, 7.024419, 4.2616], [-4.05555, 8.585401, 6.3924], [-4.05555, 7.024419, 8.5232], [-4.05555, 8.585401, 10.654], [2.7037, 0.0, 0.0], [2.7037, 1.560982, 2.1308], [2.7037, 0.0, 4.2616], [2.7037, 1.560982, 6.3924], [2.7037, 0.0, 8.5232], [2.7037, 1.560982, 10.654], [1.35185, 2.341473, 0.0], [1.35185, 3.902455, 2.1308], [1.35185, 2.341473, 4.2616], [1.35185, 3.902455, 6.3924], [1.35185, 2.341473, 8.5232], [1.35185, 3.902455, 10.654], [0.0, 4.682946, 0.0], [0.0, 6.243928, 2.1308], [0.0, 4.682946, 4.2616], [0.0, 6.243928, 6.3924], [0.0, 4.682946, 8.5232], [0.0, 6.243928, 10.654], [-1.35185, 7.024419, 0.0], [-1.35185, 8.585401, 2.1308], [-1.35185, 7.024419, 4.2616], [-1.35185, 8.585401, 6.3924], [-1.35185, 7.024419, 8.5232], [-1.35185, 8.585401, 10.654], [5.4074, 0.0, 0.0], [5.4074, 1.560982, 2.1308], [5.4074, 0.0, 4.2616], [5.4074, 1.560982, 6.3924], [5.4074, 0.0, 8.5232], [5.4074, 1.560982, 10.654], [4.05555, 2.341473, 0.0], [4.05555, 3.902455, 2.1308], [4.05555, 2.341473, 4.2616], [4.05555, 3.902455, 6.3924], [4.05555, 2.341473, 8.5232], [4.05555, 3.902455, 10.654], [2.7037, 4.682946, 0.0], [2.7037, 6.243928, 2.1308], [2.7037, 4.682946, 4.2616], [2.7037, 6.243928, 6.3924], [2.7037, 4.682946, 8.5232], [2.7037, 6.243928, 10.654], [1.35185, 7.024419, 0.0], [1.35185, 8.585401, 2.1308], [1.35185, 7.024419, 4.2616], [1.35185, 8.585401, 6.3924], [1.35185, 7.024419, 8.5232], [1.35185, 8.585401, 10.654], [8.1111, 0.0, 0.0], [8.1111, 1.560982, 2.1308], [8.1111, 0.0, 4.2616], [8.1111, 1.560982, 6.3924], [8.1111, 0.0, 8.5232], [8.1111, 1.560982, 10.654], [6.75925, 2.341473, 0.0], [6.75925, 3.902455, 2.1308], [6.75925, 2.341473, 4.2616], [6.75925, 3.902455, 6.3924], [6.75925, 2.341473, 8.5232], [6.75925, 3.902455, 10.654], [5.4074, 4.682946, 0.0], [5.4074, 6.243928, 2.1308], [5.4074, 4.682946, 4.2616], [5.4074, 6.243928, 6.3924], [5.4074, 4.682946, 8.5232], [5.4074, 6.243928, 10.654], [4.05555, 7.024419, 0.0], [4.05555, 8.585401, 2.1308], [4.05555, 7.024419, 4.2616], [4.05555, 8.585401, 6.3924], [4.05555, 7.024419, 8.5232], [4.05555, 8.585401, 10.654]]}, "relaxed_by_dft_angstrom": {"symbols": ["Ru", "Ru", "Ru", "Ru", "Ru", "Ru", "Ru", "Ru", "Ru", "Ru", "Ru", "Ru", "Ru", "Ru", "Ru", "Ru", "Ru", "Ru", "Ru", "Ru", "Ru", "Ru", "Ru", "Ru", "Ru", "Ru", "Ru", "Ru", "Ru", "Ru", "Ru", "Ru", "Ru", "Ru", "Ru", "Ru", "Ru", "Ru", "Ru", "Ru", "Ru", "Ru", "Ru", "Ru", "Ru", "Ru", "Ru", "Ru", "Ru", "Ru", "Ru", "Ru", "Ru", "Ru", "Ru", "Ru", "Ru", "Ru", "Ru", "Ru", "Ru", "Ru", "Ru", "Ru", "Ru", "Ru", "Ru", "Ru", "Ru", "Ru", "Ru", "Ru", "Ru", "Ru", "Ru", "Ru", "Ru", "Ru", "Ru", "Ru", "Ru", "Ru", "Ru", "Ru", "Ru", "Ru", "Ru", "Ru", "Ru", "Ru", "Ru", "Ru", "Ru", "Ru", "Ru", "Ru"], "cell": [[10.8148, 0.0, 0.0], [-5.4074, 9.365892, 0.0], [0.0, 0.0, 12.7848]], "positions": [[-0.0, -0.0, -0.0], [0.0, 1.560982, 2.1308], [-0.0, -0.0, 4.2616], [0.0, 1.560982, 6.3924], [-0.0, -0.0, 8.5232], [0.0, 1.560982, 10.654], [-1.35185, 2.341473, -0.0], [-1.35185, 3.902455, 2.1308], [-1.35185, 2.341473, 4.2616], [-1.35185, 3.902455, 6.3924], [-1.35185, 2.341473, 8.5232], [-1.35185, 3.902455, 10.654], [-2.7037, 4.682946, -0.0], [-2.7037, 6.243928, 2.1308], [-2.7037, 4.682946, 4.2616], [-2.7037, 6.243928, 6.3924], [-2.7037, 4.682946, 8.5232], [-2.7037, 6.243928, 10.654], [-4.05555, 7.024419, -0.0], [-4.05555, 8.585401, 2.1308], [-4.05555, 7.024419, 4.2616], [-4.05555, 8.585401, 6.3924], [-4.05555, 7.024419, 8.5232], [-4.05555, 8.585401, 10.654], [2.7037, -0.0, -0.0], [2.7037, 1.560982, 2.1308], [2.7037, -0.0, 4.2616], [2.7037, 1.560982, 6.3924], [2.7037, -0.0, 8.5232], [2.7037, 1.560982, 10.654], [1.35185, 2.341473, -0.0], [1.35185, 3.902455, 2.1308], [1.35185, 2.341473, 4.2616], [1.35185, 3.902455, 6.3924], [1.35185, 2.341473, 8.5232], [1.35185, 3.902455, 10.654], [-0.0, 4.682946, -0.0], [0.0, 6.243928, 2.1308], [-0.0, 4.682946, 4.2616], [0.0, 6.243928, 6.3924], [-0.0, 4.682946, 8.5232], [0.0, 6.243928, 10.654], [-1.35185, 7.024419, -0.0], [-1.35185, 8.585401, 2.1308], [-1.35185, 7.024419, 4.2616], [-1.35185, 8.585401, 6.3924], [-1.35185, 7.024419, 8.5232], [-1.35185, 8.585401, 10.654], [5.4074, -0.0, -0.0], [5.4074, 1.560982, 2.1308], [5.4074, -0.0, 4.2616], [5.4074, 1.560982, 6.3924], [5.4074, -0.0, 8.5232], [5.4074, 1.560982, 10.654], [4.05555, 2.341473, -0.0], [4.05555, 3.902455, 2.1308], [4.05555, 2.341473, 4.2616], [4.05555, 3.902455, 6.3924], [4.05555, 2.341473, 8.5232], [4.05555, 3.902455, 10.654], [2.7037, 4.682946, -0.0], [2.7037, 6.243928, 2.1308], [2.7037, 4.682946, 4.2616], [2.7037, 6.243928, 6.3924], [2.7037, 4.682946, 8.5232], [2.7037, 6.243928, 10.654], [1.35185, 7.024419, -0.0], [1.35185, 8.585401, 2.1308], [1.35185, 7.024419, 4.2616], [1.35185, 8.585401, 6.3924], [1.35185, 7.024419, 8.5232], [1.35185, 8.585401, 10.654], [8.1111, -0.0, -0.0], [8.1111, 1.560982, 2.1308], [8.1111, -0.0, 4.2616], [8.1111, 1.560982, 6.3924], [8.1111, -0.0, 8.5232], [8.1111, 1.560982, 10.654], [6.75925, 2.341473, -0.0], [6.75925, 3.902455, 2.1308], [6.75925, 2.341473, 4.2616], [6.75925, 3.902455, 6.3924], [6.75925, 2.341473, 8.5232], [6.75925, 3.902455, 10.654], [5.4074, 4.682946, -0.0], [5.4074, 6.243928, 2.1308], [5.4074, 4.682946, 4.2616], [5.4074, 6.243928, 6.3924], [5.4074, 4.682946, 8.5232], [5.4074, 6.243928, 10.654], [4.05555, 7.024419, -0.0], [4.05555, 8.585401, 2.1308], [4.05555, 7.024419, 4.2616], [4.05555, 8.585401, 6.3924], [4.05555, 7.024419, 8.5232], [4.05555, 8.585401, 10.654]]}}, {"cell": "grain with one Cl", "site": "in place of one Ru, 4 neighbours at 2.39–2.43 Å and the next at 2.80", "energy_from_the_grain_eV": 0.0, "k_mesh": [5, 5, 5], "energy_eV": -560696.3689393217, "stress_GPa": [[-1.1611, 0.1025, -0.0], [0.1025, -1.0428, -0.0], [-0.0, -0.0, -1.2277]], "total_site_moment_bohr_magnetons": 0.0, "start_made_by": "relaxation in the learned potential PET-OMat", "start_angstrom": {"symbols": ["Cl", "Ru", "Ru", "Ru", "Ru", "Ru", "Ru", "Ru", "Ru", "Ru", "Ru", "Ru", "Ru", "Ru", "Ru", "Ru", "Ru", "Ru", "Ru", "Ru", "Ru", "Ru", "Ru", "Ru", "Ru", "Ru", "Ru", "Ru", "Ru", "Ru", "Ru", "Ru", "Ru", "Ru", "Ru", "Ru", "Ru", "Ru", "Ru", "Ru", "Ru", "Ru", "Ru", "Ru", "Ru", "Ru", "Ru", "Ru", "Ru", "Ru", "Ru", "Ru", "Ru", "Ru", "Ru", "Ru", "Ru", "Ru", "Ru", "Ru", "Ru", "Ru", "Ru", "Ru", "Ru", "Ru", "Ru", "Ru", "Ru", "Ru", "Ru", "Ru", "Ru", "Ru", "Ru", "Ru", "Ru", "Ru", "Ru", "Ru", "Ru", "Ru", "Ru", "Ru", "Ru", "Ru", "Ru", "Ru", "Ru", "Ru", "Ru", "Ru", "Ru", "Ru", "Ru", "Ru"], "cell": [[10.8148, 0.0, 0.0], [-5.4074, 9.365892, 0.0], [0.0, 0.0, 12.7848]], "positions": [[0.385605, -0.218187, 0.004883], [-0.016445, 1.585441, 2.178251], [-0.004766, 0.007194, 4.263618], [-0.004244, 1.566038, 6.397283], [-0.004766, 0.007194, 8.530949], [-0.016445, 1.585441, 10.616316], [-1.370292, 2.373829, 0.004883], [-1.355124, 3.91171, 2.146168], [-1.357131, 2.348568, 4.271725], [-1.356391, 3.910039, 6.397283], [-1.357131, 2.348568, 8.522841], [-1.355124, 3.91171, 10.648398], [-2.691345, 4.677853, 0.004883], [-2.701588, 6.240149, 2.146427], [-2.707693, 4.688076, 4.270549], [-2.708208, 6.2499, 6.397283], [-2.707693, 4.688076, 8.524018], [-2.701588, 6.240149, 10.64814], [-4.02854, 6.958278, 0.004883], [-4.04343, 8.582845, 2.183566], [-4.058484, 7.026415, 4.270671], [-4.060028, 8.592428, 6.397283], [-4.058484, 7.026415, 8.523896], [-4.04343, 8.582845, 10.611], [2.778332, 0.016342, 0.004883], [2.693448, 1.57568, 2.135601], [2.704351, 0.008205, 4.270671], [2.698426, 1.568562, 6.397283], [2.704351, 0.008205, 8.523896], [2.693448, 1.57568, 10.658965], [1.365231, 2.39789, 0.004883], [1.348784, 3.917411, 2.148376], [1.34996, 2.351356, 4.272892], [1.347451, 3.911076, 6.397283], [1.34996, 2.351356, 8.521675], [1.348784, 3.917411, 10.646191], [-0.001806, 4.687929, 0.004883], [-0.005104, 6.251317, 2.136413], [-0.003614, 4.693401, 4.268882], [-0.004527, 6.250983, 6.397283], [-0.003614, 4.693401, 8.525684], [-0.005104, 6.251317, 10.658154], [-1.352381, 7.029167, 0.004883], [-1.343674, 8.592124, 2.146427], [-1.352514, 7.029244, 4.268108], [-1.355429, 8.592981, 6.397283], [-1.352514, 7.029244, 8.526458], [-1.343674, 8.592124, 10.64814], [5.421835, -0.001491, 0.004883], [5.404253, 1.568022, 2.141383], [5.404807, 0.007555, 4.270549], [5.403499, 1.56984, 6.397283], [5.404807, 0.007555, 8.524018], [5.404253, 1.568022, 10.653184], [4.056744, 2.346472, 0.004883], [4.054786, 3.907338, 2.138609], [4.050039, 2.3474, 4.268275], [4.053381, 3.908149, 6.397283], [4.050039, 2.3474, 8.526292], [4.054786, 3.907338, 10.655958], [2.694486, 4.692707, 0.004883], [2.693061, 6.245768, 2.148376], [2.700922, 4.688992, 4.271023], [2.697881, 6.25009, 6.397283], [2.700922, 4.688992, 8.523543], [2.693061, 6.245768, 10.646191], [1.350478, 7.030154, 0.004883], [1.346045, 8.590272, 2.146168], [1.344835, 7.028983, 4.268882], [1.346858, 8.592204, 6.397283], [1.344835, 7.028983, 8.525684], [1.346045, 8.590272, 10.648398], [8.077704, 0.006456, 0.004883], [8.11691, 1.562069, 2.124693], [8.106162, 0.007689, 4.271725], [8.107459, 1.567526, 6.397283], [8.106162, 0.007689, 8.522841], [8.11691, 1.562069, 10.669873], [6.754653, 2.348569, 0.004883], [6.755426, 3.908323, 2.141383], [6.757672, 2.346826, 4.266182], [6.753475, 3.908067, 6.397283], [6.757672, 2.346826, 8.528385], [6.755426, 3.908323, 10.653184], [5.407515, 4.686075, 0.004883], [5.393392, 6.25212, 2.135601], [5.403358, 4.691418, 4.268275], [5.402045, 6.251368, 6.397283], [5.403358, 4.691418, 8.526292], [5.393392, 6.25212, 10.658965], [4.017229, 6.991285, 0.004883], [4.029992, 8.594076, 2.178251], [4.049893, 7.027777, 4.272892], [4.052896, 8.593211, 6.397283], [4.049893, 7.027777, 8.521675], [4.029992, 8.594076, 10.616316]]}, "relaxed_by_dft_angstrom": {"symbols": ["Cl", "Ru", "Ru", "Ru", "Ru", "Ru", "Ru", "Ru", "Ru", "Ru", "Ru", "Ru", "Ru", "Ru", "Ru", "Ru", "Ru", "Ru", "Ru", "Ru", "Ru", "Ru", "Ru", "Ru", "Ru", "Ru", "Ru", "Ru", "Ru", "Ru", "Ru", "Ru", "Ru", "Ru", "Ru", "Ru", "Ru", "Ru", "Ru", "Ru", "Ru", "Ru", "Ru", "Ru", "Ru", "Ru", "Ru", "Ru", "Ru", "Ru", "Ru", "Ru", "Ru", "Ru", "Ru", "Ru", "Ru", "Ru", "Ru", "Ru", "Ru", "Ru", "Ru", "Ru", "Ru", "Ru", "Ru", "Ru", "Ru", "Ru", "Ru", "Ru", "Ru", "Ru", "Ru", "Ru", "Ru", "Ru", "Ru", "Ru", "Ru", "Ru", "Ru", "Ru", "Ru", "Ru", "Ru", "Ru", "Ru", "Ru", "Ru", "Ru", "Ru", "Ru", "Ru", "Ru"], "cell": [[10.8148, 0.0, 0.0], [-5.4074, 9.365892, 0.0], [0.0, 0.0, 12.7848]], "positions": [[0.418231, -0.237024, 0.004883], [-0.021645, 1.58835, 2.1783], [-0.006441, 0.00816, 4.262483], [-0.006306, 1.568266, 6.397283], [-0.006441, 0.00816, 8.532084], [-0.021645, 1.58835, 10.616267], [-1.378685, 2.37548, 0.004883], [-1.354355, 3.909734, 2.142357], [-1.358405, 2.350744, 4.267844], [-1.357366, 3.911248, 6.397283], [-1.358405, 2.350744, 8.526723], [-1.354355, 3.909734, 10.652209], [-2.691105, 4.673312, 0.004883], [-2.705066, 6.239337, 2.14457], [-2.70704, 4.687586, 4.272165], [-2.70576, 6.248063, 6.397283], [-2.70704, 4.687586, 8.522401], [-2.705066, 6.239337, 10.649996], [-4.030297, 6.941539, 0.004883], [-4.040258, 8.581014, 2.17787], [-4.058706, 7.025693, 4.271934], [-4.059147, 8.591919, 6.397283], [-4.058706, 7.025693, 8.522632], [-4.040258, 8.581014, 10.616696], [2.79195, 0.026233, 0.004883], [2.68952, 1.574395, 2.139348], [2.704865, 0.008759, 4.271934], [2.69876, 1.567967, 6.397283], [2.704865, 0.008759, 8.522632], [2.68952, 1.574395, 10.655218], [1.362362, 2.395818, 0.004883], [1.349804, 3.914821, 2.145996], [1.351926, 2.3504, 4.274026], [1.347387, 3.911982, 6.397283], [1.351926, 2.3504, 8.520541], [1.349804, 3.914821, 10.648571], [-0.004266, 4.685357, 0.004883], [-0.005103, 6.251316, 2.13928], [-0.004029, 4.690627, 4.266408], [-0.004539, 6.250991, 6.397283], [-0.004029, 4.690627, 8.528159], [-0.005103, 6.251316, 10.655286], [-1.353451, 7.029785, 0.004883], [-1.34471, 8.595543, 2.14457], [-1.354815, 7.030573, 4.267928], [-1.352614, 8.59178, 6.397283], [-1.354815, 7.030573, 8.526639], [-1.34471, 8.595543, 10.649996], [5.425888, 0.000572, 0.004883], [5.402542, 1.567874, 2.141299], [5.405558, 0.007235, 4.272165], [5.404556, 1.569292, 6.397283], [5.405558, 0.007235, 8.522401], [5.402542, 1.567874, 10.653267], [4.0513, 2.346188, 0.004883], [4.055185, 3.907108, 2.138831], [4.048899, 2.347794, 4.269893], [4.054527, 3.907487, 6.397283], [4.048899, 2.347794, 8.524673], [4.055185, 3.907108, 10.655735], [2.697433, 4.691006, 0.004883], [2.695815, 6.246179, 2.145996], [2.70277, 4.687924, 4.272498], [2.697065, 6.249692, 6.397283], [2.70277, 4.687924, 8.522068], [2.695815, 6.246179, 10.648571], [1.351476, 7.033571, 0.004883], [1.34814, 8.590593, 2.142357], [1.34703, 7.03073, 4.266408], [1.345324, 8.592444, 6.397283], [1.34703, 7.03073, 8.528159], [1.34814, 8.590593, 10.652209], [8.072079, 0.012899, 0.004883], [8.116365, 1.562384, 2.126017], [8.10364, 0.007704, 4.267844], [8.107508, 1.567497, 6.397283], [8.10364, 0.007704, 8.526723], [8.116365, 1.562384, 10.66855], [6.755043, 2.348344, 0.004883], [6.754698, 3.909879, 2.141299], [6.757216, 2.347089, 4.265244], [6.754478, 3.907426, 6.397283], [6.757216, 2.347089, 8.529322], [6.754698, 3.909879, 10.653267], [5.405038, 4.690931, 0.004883], [5.392541, 6.256164, 2.139348], [5.402447, 4.692209, 4.269893], [5.402727, 6.251377, 6.397283], [5.402447, 4.692209, 8.524673], [5.392541, 6.256164, 10.655218], [4.017589, 6.994806, 0.004883], [4.024873, 8.597125, 2.1783], [4.051704, 7.026553, 4.274026], [4.049936, 8.593883, 6.397283], [4.051704, 7.026553, 8.520541], [4.024873, 8.597125, 10.616267]]}}, {"cell": "close-packed stack, pure, with no fault", "k_mesh": [17, 17, 6], "energy_eV": -141376.86864928063, "stress_GPa": [[-0.0061, -0.0, -0.0], [-0.0, -0.0061, 0.0], [-0.0, 0.0, -0.0593]], "total_site_moment_bohr_magnetons": 0.0, "start_made_by": "the ideal lattice", "start_angstrom": {"symbols": ["Ru", "Ru", "Ru", "Ru", "Ru", "Ru", "Ru", "Ru", "Ru", "Ru", "Ru", "Ru", "Ru", "Ru", "Ru", "Ru", "Ru", "Ru", "Ru", "Ru", "Ru", "Ru", "Ru", "Ru"], "cell": [[5.408, 0.0, 0.0], [2.704, 4.683465, 0.0], [0.0, 0.0, 12.786]], "positions": [[0.0, 0.0, 0.0], [6.76, 3.902888, 2.131], [1.352, 2.341733, 0.0], [5.408, 1.561155, 2.131], [2.704, 0.0, 0.0], [4.056, 3.902888, 2.131], [4.056, 2.341733, 0.0], [2.704, 1.561155, 2.131], [0.0, 0.0, 4.262], [6.76, 3.902888, 6.393], [1.352, 2.341733, 4.262], [5.408, 1.561155, 6.393], [2.704, 0.0, 4.262], [4.056, 3.902888, 6.393], [4.056, 2.341733, 4.262], [2.704, 1.561155, 6.393], [0.0, 0.0, 8.524], [6.76, 3.902888, 10.655], [1.352, 2.341733, 8.524], [5.408, 1.561155, 10.655], [2.704, 0.0, 8.524], [4.056, 3.902888, 10.655], [4.056, 2.341733, 8.524], [2.704, 1.561155, 10.655]]}, "relaxed_by_dft_angstrom": {"symbols": ["Ru", "Ru", "Ru", "Ru", "Ru", "Ru", "Ru", "Ru", "Ru", "Ru", "Ru", "Ru", "Ru", "Ru", "Ru", "Ru", "Ru", "Ru", "Ru", "Ru", "Ru", "Ru", "Ru", "Ru"], "cell": [[5.408, 0.0, 0.0], [2.704, 4.683465, 0.0], [0.0, 0.0, 12.786]], "positions": [[-0.0, 0.0, -0.0], [6.76, 3.902888, 2.131], [1.352, 2.341733, -0.0], [5.408, 1.561155, 2.131], [2.704, 0.0, -0.0], [4.056, 3.902888, 2.131], [4.056, 2.341733, -0.0], [2.704, 1.561155, 2.131], [-0.0, 0.0, 4.262], [6.76, 3.902888, 6.393], [1.352, 2.341733, 4.262], [5.408, 1.561155, 6.393], [2.704, 0.0, 4.262], [4.056, 3.902888, 6.393], [4.056, 2.341733, 4.262], [2.704, 1.561155, 6.393], [-0.0, 0.0, 8.524], [6.76, 3.902888, 10.655], [1.352, 2.341733, 8.524], [5.408, 1.561155, 10.655], [2.704, 0.0, 8.524], [4.056, 3.902888, 10.655], [4.056, 2.341733, 8.524], [2.704, 1.561155, 10.655]]}}, {"cell": "close-packed stack, pure, with a fault", "k_mesh": [17, 17, 6], "energy_eV": -141375.7587891387, "stress_GPa": [[0.8181, -0.0008, 0.0001], [-0.0008, 0.8171, -0.0001], [0.0001, -0.0001, -4.6224]], "total_site_moment_bohr_magnetons": 0.0, "start_made_by": "the ideal lattice", "start_angstrom": {"symbols": ["Ru", "Ru", "Ru", "Ru", "Ru", "Ru", "Ru", "Ru", "Ru", "Ru", "Ru", "Ru", "Ru", "Ru", "Ru", "Ru", "Ru", "Ru", "Ru", "Ru", "Ru", "Ru", "Ru", "Ru"], "cell": [[5.408, 0.0, 0.0], [2.704, 4.683465, 0.0], [-1.352, 0.780578, 12.786]], "positions": [[0.0, 0.0, 0.0], [6.76, 3.902888, 2.131], [1.352, 2.341733, 0.0], [5.408, 1.561155, 2.131], [2.704, 0.0, 0.0], [4.056, 3.902888, 2.131], [4.056, 2.341733, 0.0], [2.704, 1.561155, 2.131], [2.704, 4.683465, 4.262], [1.352, 3.902888, 6.393], [1.352, 2.341733, 4.262], [0.0, 1.561155, 6.393], [5.408, 4.683465, 4.262], [4.056, 3.902888, 6.393], [4.056, 2.341733, 4.262], [2.704, 1.561155, 6.393], [2.704, 4.683465, 8.524], [1.352, 3.902888, 10.655], [1.352, 2.341733, 8.524], [0.0, 1.561155, 10.655], [5.408, 4.683465, 8.524], [4.056, 3.902888, 10.655], [4.056, 2.341733, 8.524], [2.704, 1.561155, 10.655]]}, "relaxed_by_dft_angstrom": {"symbols": ["Ru", "Ru", "Ru", "Ru", "Ru", "Ru", "Ru", "Ru", "Ru", "Ru", "Ru", "Ru", "Ru", "Ru", "Ru", "Ru", "Ru", "Ru", "Ru", "Ru", "Ru", "Ru", "Ru", "Ru"], "cell": [[5.408, 0.0, 0.0], [2.704, 4.683465, 0.0], [-1.352, 0.780578, 12.786]], "positions": [[3.4e-05, -2e-05, 0.042559], [6.760016, 3.902878, 2.158645], [1.352034, 2.341713, 0.042559], [5.408016, 1.561146, 2.158645], [2.704034, -2e-05, 0.042559], [4.056016, 3.902878, 2.158645], [4.056034, 2.341713, 0.042559], [2.704016, 1.561146, 2.158645], [2.704011, 4.683459, 4.260442], [1.351989, 3.902894, 6.394558], [1.352011, 2.341726, 4.260442], [-1.1e-05, 1.561162, 6.394558], [5.408011, 4.683459, 4.260442], [4.055989, 3.902894, 6.394558], [4.056011, 2.341726, 4.260442], [2.703989, 1.561162, 6.394558], [2.703984, 4.683475, 8.496355], [1.351966, 3.902908, 10.612441], [1.351984, 2.341742, 8.496355], [-3.4e-05, 1.561175, 10.612441], [5.407984, 4.683475, 8.496355], [4.055966, 3.902908, 10.612441], [4.055984, 2.341742, 8.496355], [2.703966, 1.561175, 10.612441]]}}, {"cell": "close-packed stack, one Cl, with no fault", "k_mesh": [13, 13, 5], "energy_eV": -136565.74817009427, "stress_GPa": [[-0.4824, -0.0491, -0.0], [-0.0491, 0.6278, -0.0], [-0.0, -0.0, -1.029]], "total_site_moment_bohr_magnetons": 0.0, "start_made_by": "relaxation in the learned potential PET-OMat", "start_angstrom": {"symbols": ["Cl", "Ru", "Ru", "Ru", "Ru", "Ru", "Ru", "Ru", "Ru", "Ru", "Ru", "Ru", "Ru", "Ru", "Ru", "Ru", "Ru", "Ru", "Ru", "Ru", "Ru", "Ru", "Ru", "Ru"], "cell": [[5.428, 0.0, 0.0], [2.714, 4.700786, 0.0], [0.0, 0.0, 12.834]], "positions": [[0.584409, -0.063792, 0.005038], [6.756898, 3.932842, 2.211622], [1.268974, 2.352565, 0.005038], [5.357067, 1.589049, 2.213913], [2.851011, 0.012015, 0.005038], [4.048031, 3.939733, 2.213199], [4.021155, 2.347698, 0.005038], [2.672402, 1.595068, 2.147869], [-0.036616, 0.016085, 4.294214], [6.749342, 3.934333, 6.422038], [1.321585, 2.360263, 4.302223], [5.385555, 1.581918, 6.422038], [2.684962, 0.022708, 4.297464], [4.03425, 3.935415, 6.422038], [4.026851, 2.364413, 4.298905], [2.675166, 1.583621, 6.422038], [-0.036616, 0.016085, 8.549862], [6.756898, 3.932842, 10.632454], [1.321585, 2.360263, 8.541854], [5.357067, 1.589049, 10.630163], [2.684962, 0.022708, 8.546612], [4.048031, 3.939733, 10.630878], [4.026851, 2.364413, 8.545172], [2.672402, 1.595068, 10.696207]]}, "relaxed_by_dft_angstrom": {"symbols": ["Cl", "Ru", "Ru", "Ru", "Ru", "Ru", "Ru", "Ru", "Ru", "Ru", "Ru", "Ru", "Ru", "Ru", "Ru", "Ru", "Ru", "Ru", "Ru", "Ru", "Ru", "Ru", "Ru", "Ru"], "cell": [[5.428, 0.0, 0.0], [2.714, 4.700786, 0.0], [0.0, 0.0, 12.834]], "positions": [[0.655055, 9e-05, 0.005038], [6.756345, 3.931447, 2.216035], [1.27587, 2.360312, 0.005038], [5.346145, 1.594591, 2.210138], [2.900717, 0.010403, 0.005038], [4.039837, 3.936297, 2.190717], [3.999869, 2.337775, 0.005038], [2.668083, 1.586247, 2.160351], [-0.041397, 0.014601, 4.295862], [6.747852, 3.930235, 6.422038], [1.31839, 2.356565, 4.300519], [5.379614, 1.576791, 6.422038], [2.679827, 0.016995, 4.295701], [4.025774, 3.931917, 6.422038], [4.021235, 2.361351, 4.292103], [2.670541, 1.580386, 6.422038], [-0.041397, 0.014601, 8.548214], [6.756345, 3.931447, 10.628041], [1.31839, 2.356565, 8.543557], [5.346145, 1.594591, 10.633938], [2.679827, 0.016995, 8.548375], [4.039837, 3.936297, 10.65336], [4.021235, 2.361351, 8.551973], [2.668083, 1.586247, 10.683725]]}}, {"cell": "close-packed stack, one Cl in layer 1 from a fault", "k_mesh": [13, 13, 5], "energy_eV": -136565.32656662806, "stress_GPa": [[-0.0543, 0.1274, 0.0944], [0.1274, 0.762, 0.252], [0.0944, 0.252, -5.1229]], "total_site_moment_bohr_magnetons": 0.0, "start_made_by": "relaxation in the learned potential PET-OMat", "start_angstrom": {"symbols": ["Cl", "Ru", "Ru", "Ru", "Ru", "Ru", "Ru", "Ru", "Ru", "Ru", "Ru", "Ru", "Ru", "Ru", "Ru", "Ru", "Ru", "Ru", "Ru", "Ru", "Ru", "Ru", "Ru", "Ru"], "cell": [[5.428, 0.0, 0.0], [2.714, 4.700786, 0.0], [-1.357, 0.783464, 12.834]], "positions": [[0.64075, -0.007404, -0.111386], [6.779656, 3.941104, 2.191679], [1.27868, 2.371838, 0.062763], [5.362302, 1.585689, 2.208325], [2.922371, 0.017512, 0.015929], [4.046947, 3.942544, 2.21853], [4.014116, 2.383648, -0.001723], [2.69042, 1.590592, 2.157443], [2.68783, 4.718889, 4.279325], [1.330396, 3.933713, 6.394193], [1.331304, 2.362472, 4.28788], [-0.028752, 1.582543, 6.393066], [5.411516, 4.720394, 4.277187], [4.045578, 3.935747, 6.403414], [4.040349, 2.372764, 4.274969], [2.689807, 1.584621, 6.37886], [2.686512, 4.709389, 8.491182], [1.310111, 3.863074, 10.566993], [1.33411, 2.363234, 8.510638], [-0.023299, 1.59389, 10.565729], [5.396717, 4.723485, 8.491419], [4.047974, 3.918175, 10.655461], [4.044523, 2.369687, 8.492936], [2.647051, 1.627599, 10.589185]]}, "relaxed_by_dft_angstrom": {"symbols": ["Cl", "Ru", "Ru", "Ru", "Ru", "Ru", "Ru", "Ru", "Ru", "Ru", "Ru", "Ru", "Ru", "Ru", "Ru", "Ru", "Ru", "Ru", "Ru", "Ru", "Ru", "Ru", "Ru", "Ru"], "cell": [[5.428, 0.0, 0.0], [2.714, 4.700786, 0.0], [-1.357, 0.783464, 12.834]], "positions": [[0.702354, -0.026229, -0.124518], [6.776367, 3.944002, 2.200873], [1.26541, 2.373707, 0.084698], [5.351127, 1.573623, 2.200741], [2.975135, 0.015112, 0.019414], [4.037489, 3.943206, 2.21013], [4.017237, 2.360739, -0.007416], [2.680065, 1.585678, 2.156336], [2.680858, 4.716258, 4.272011], [1.326852, 3.934695, 6.398197], [1.325241, 2.360094, 4.288952], [-0.030919, 1.583693, 6.396251], [5.400096, 4.717743, 4.27344], [4.041191, 3.935237, 6.414347], [4.038127, 2.372257, 4.259135], [2.688544, 1.586929, 6.371063], [2.681796, 4.715891, 8.489567], [1.298877, 3.876591, 10.579519], [1.334246, 2.374577, 8.524223], [-0.031637, 1.605627, 10.569441], [5.394512, 4.727497, 8.493968], [4.029944, 3.919359, 10.645187], [4.044083, 2.372985, 8.496562], [2.659974, 1.635927, 10.581877]]}}, {"cell": "close-packed stack, one Cl in layer 2 from a fault", "k_mesh": [13, 13, 5], "energy_eV": -136564.96596904963, "stress_GPa": [[0.2817, 0.1398, 0.1762], [0.1398, 0.4431, -0.1017], [0.1762, -0.1017, -4.5351]], "total_site_moment_bohr_magnetons": 0.0, "start_made_by": "relaxation in the learned potential PET-OMat", "start_angstrom": {"symbols": ["Ru", "Cl", "Ru", "Ru", "Ru", "Ru", "Ru", "Ru", "Ru", "Ru", "Ru", "Ru", "Ru", "Ru", "Ru", "Ru", "Ru", "Ru", "Ru", "Ru", "Ru", "Ru", "Ru", "Ru"], "cell": [[5.428, 0.0, 0.0], [2.714, 4.700786, 0.0], [-1.357, 0.783464, 12.834]], "positions": [[-0.004889, 0.058323, -0.014666], [7.247113, 3.628754, 1.837617], [1.285196, 2.292817, -0.014666], [5.355557, 1.586987, 2.214353], [2.625279, 0.029457, -0.050725], [4.107161, 3.947202, 2.200676], [4.069427, 2.329535, 0.074845], [2.687354, 1.488023, 2.200676], [2.662514, 4.715131, 4.347609], [1.31884, 3.917587, 6.423665], [1.299984, 2.35516, 4.347609], [-0.038537, 1.567412, 6.428724], [5.411049, 4.688807, 4.330822], [4.037158, 3.917479, 6.429233], [4.027193, 2.353919, 4.3059], [2.678093, 1.563509, 6.429233], [2.679567, 4.695561, 8.523623], [1.317114, 3.918584, 10.634336], [1.325458, 2.350176, 8.523623], [-0.00216, 1.546409, 10.676783], [5.39619, 4.697385, 8.532704], [4.059829, 3.926977, 10.659784], [4.035428, 2.349164, 8.504418], [2.681203, 1.539126, 10.659784]]}, "relaxed_by_dft_angstrom": {"symbols": ["Ru", "Cl", "Ru", "Ru", "Ru", "Ru", "Ru", "Ru", "Ru", "Ru", "Ru", "Ru", "Ru", "Ru", "Ru", "Ru", "Ru", "Ru", "Ru", "Ru", "Ru", "Ru", "Ru", "Ru"], "cell": [[5.428, 0.0, 0.0], [2.714, 4.700786, 0.0], [-1.357, 0.783464, 12.834]], "positions": [[-0.015041, 0.073471, 0.002016], [7.28305, 3.608006, 1.817385], [1.267002, 2.294034, 0.002016], [5.33373, 1.59959, 2.208253], [2.632016, 0.025568, -0.057296], [4.120123, 3.942827, 2.204003], [4.056614, 2.336933, 0.05717], [2.697623, 1.478986, 2.204003], [2.665162, 4.718963, 4.332404], [1.322085, 3.915714, 6.409372], [1.297989, 2.35095, 4.332404], [-0.042202, 1.569528, 6.426256], [5.411897, 4.688317, 4.339082], [4.038731, 3.914986, 6.437611], [4.018785, 2.358773, 4.312156], [2.681038, 1.563393, 6.437611], [2.674502, 4.696899, 8.529856], [1.315622, 3.919445, 10.627467], [1.321768, 2.353893, 8.529856], [0.020552, 1.533297, 10.678815], [5.398151, 4.696253, 8.535945], [4.05569, 3.937433, 10.665736], [4.036154, 2.348745, 8.508106], [2.670078, 1.537482, 10.665736]]}}, {"cell": "close-packed stack, one Cl in layer 3 from a fault", "k_mesh": [13, 13, 5], "energy_eV": -136564.65214822275, "stress_GPa": [[1.2796, 0.3729, 0.14], [0.3729, 0.6596, -0.0106], [0.14, -0.0106, -4.9893]], "total_site_moment_bohr_magnetons": 0.0, "start_made_by": "relaxation in the learned potential PET-OMat", "start_angstrom": {"symbols": ["Ru", "Ru", "Ru", "Ru", "Ru", "Ru", "Ru", "Ru", "Cl", "Ru", "Ru", "Ru", "Ru", "Ru", "Ru", "Ru", "Ru", "Ru", "Ru", "Ru", "Ru", "Ru", "Ru", "Ru"], "cell": [[5.428, 0.0, 0.0], [2.714, 4.700786, 0.0], [-1.357, 0.783464, 12.834]], "positions": [[-0.003663, 0.039973, 0.017981], [6.754405, 3.993349, 2.09367], [1.336568, 2.406946, -0.004161], [5.425374, 1.592622, 2.094832], [2.696062, 0.019022, 0.004742], [4.06074, 3.944766, 2.090761], [4.081603, 2.398013, 0.004746], [2.691792, 1.607536, 2.146771], [3.043097, 4.226775, 4.272203], [1.325016, 3.982807, 6.448594], [1.327518, 2.433501, 4.252978], [-0.005012, 1.597104, 6.448299], [5.418382, 4.765471, 4.25714], [4.061518, 3.943346, 6.45479], [4.148439, 2.248489, 4.255933], [2.692112, 1.605001, 6.392473], [2.702663, 4.74236, 8.509098], [1.341013, 3.942769, 10.632073], [1.351265, 2.393883, 8.515757], [0.000211, 1.624175, 10.631702], [5.417275, 4.747173, 8.512973], [4.066266, 3.953968, 10.640266], [4.060433, 2.380918, 8.511399], [2.693903, 1.615188, 10.608957]]}, "relaxed_by_dft_angstrom": {"symbols": ["Ru", "Ru", "Ru", "Ru", "Ru", "Ru", "Ru", "Ru", "Cl", "Ru", "Ru", "Ru", "Ru", "Ru", "Ru", "Ru", "Ru", "Ru", "Ru", "Ru", "Ru", "Ru", "Ru", "Ru"], "cell": [[5.428, 0.0, 0.0], [2.714, 4.700786, 0.0], [-1.357, 0.783464, 12.834]], "positions": [[-0.006554, 0.048885, 0.015176], [6.755007, 3.999928, 2.092342], [1.33814, 2.402457, -0.004208], [5.430609, 1.58835, 2.083416], [2.69975, 0.02459, 0.015453], [4.064912, 3.947387, 2.106219], [4.093356, 2.398714, 0.004986], [2.69367, 1.617776, 2.131807], [3.04404, 4.146051, 4.246132], [1.308697, 3.993928, 6.453253], [1.32042, 2.429178, 4.256149], [-0.012504, 1.599533, 6.457307], [5.423055, 4.791587, 4.254472], [4.050316, 3.952825, 6.434946], [4.173738, 2.203779, 4.252064], [2.693169, 1.615513, 6.413354], [2.695888, 4.74647, 8.516942], [1.341907, 3.946675, 10.632891], [1.349002, 2.397729, 8.519657], [-7.6e-05, 1.625202, 10.631993], [5.411595, 4.753618, 8.509832], [4.066019, 3.960516, 10.641939], [4.059044, 2.390143, 8.515455], [2.693778, 1.62432, 10.612399]]}}], "run_times": ["r²SCAN lattice constants in the DFT code (2 atoms): 54 s on 16 vCPUs (Intel Xeon).", "r²SCAN equation of state in the DFT code (2 atoms): 19 s on 16 vCPUs (AMD EPYC).", "vibrations with the learned potential PET-OMat (96 atoms): 56 s on 16 vCPUs (AMD EPYC).", "search for sites, and vibrations, with the learned potential PET-OMat (96 atoms): 175 s on 16 vCPUs (AMD EPYC).", "r²SCAN relaxation, 7 runs (24 to 96 atoms): 39 to 886 s each on 16 vCPUs (AMD EPYC, Intel Xeon).", "r²SCAN relaxation (24 atoms): 171 s on 60 vCPUs (AMD EPYC).", "search for states of lower symmetry with the learned potential PET-OMat (24 atoms): 29 s on 16 vCPUs (AMD EPYC)."]}